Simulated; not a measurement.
{"formula": "Li3TiPt4", "space_group": "I4/mmm", "property": "optical response and colour of a metal", "method": {"name": "r²SCAN", "program": "dft", "known_error": "In our tests on 21 metals, its reflectance near 633 nm missed the measured one by 4 percentage points in the median, but by 19 to 28 in copper, TiN and AuAl₂, and in an earlier test by 38 in VN."}, "notes": ["The spectrum is that of independent particles, without local fields or spin–orbit coupling. The free electrons' damping isn't calculated, but taken as 0.1 eV. The transitions between bands are smeared by 0.1 eV, and their lifetimes, which would smooth peaks and dips, are left out.", "A reflectance is a flat surface's at normal incidence, and the colour is that of its mirror reflection in daylight. They and ε are means over polarisations. The film is free-standing and has that mean ε, and the sunlight is AM1.5G. The sphere is far smaller than the wavelength, and a value for a range is a mean over photon energy.", "The lowest plasmon is taken as the first energy at which ε₁ rises through zero with an ε₂ under 2, or under 5 if that zero is sharp. The strongest peak of energy loss can lie far higher. Over 8 eV ε₁ often grazes zero, so the plasmon can be many eV wide, and another zero could have counted. Its energy hasn't been tested against measurement."], "values": {"unscreened_plasma_energy_of_free_electrons_eV": 5.44, "least_unscreened_plasma_energy_over_polarisations_eV": 5.14, "polarisation_of_plasmon_and_onset": "along c", "lowest_plasmon_eV": 9.71, "interband_onset_eV": null, "reflectance_percent": {"450 nm": 59, "550 nm": 61, "633 nm": 69, "650 nm": 70}, "permittivity_at_633_nm": {"ε1": -14, "ε2": 20}, "interband_ε2": {"0.5 eV": 47, "0.75 eV": 71, "1 eV": 77, "1.25 eV": 49, "1.5 eV": 33, "2 eV": 19, "3 eV": 13, "5 eV": 7.2}, "plasmonic_quality_−ε1/ε2_at_633_nm": 0.68, "colour_CIELAB": {"L*": 83, "a*": 4, "b*": 4, "C*": 6}, "sunlight_absorbed_by_an_opaque_piece_percent": 31, "daylight_through_a_10_nm_film_percent": 24, "width_of_hyperbolic_range_eV": 0.0, "absorption_of_a_small_sphere_in_water_um2_per_um3": {"400 to 700 nm": 15, "700 to 1350 nm": 3.0}, "mean_interband_ε2_from_800_to_2500_nm": 58}, "structure": {"cell": {"a": 4.221, "c": 11.954}, "sites": [["Li", "2a", 0, 0, 0], ["Li", "4e", 0, 0, 0.2453], ["Ti", "2b", 0, 0, 0.5], ["Pt", "8g", 0, 0.5, 0.1278]], "relaxed_in": "r²SCAN", "starting_structure": "a calculated one from the Alexandria database"}, "ground_state": {"method": "r²SCAN", "program": "dft", "energy_above_hull_meV_per_atom": 13, "magnetic_order": "none"}, "notes_on_the_results": {"notes": ["The free electrons' plasma energy is 5.44 eV (5.1 across c and 6.0 along c). The plasmon is given for light polarised along c, where the crystal conducts best. With the transitions between bands, the lowest plasmon lies at 9.71 eV, where that polarisation's ε₁ rises through zero and ε₂, with the free electrons' part, is 1.5.", "Up to 8 eV, the mean ε₂ of the transitions between bands has a local peak of 81 at 0.9 eV. For light polarised along c, the ε₂ of the transitions between bands is already over 1 at 0.3 eV, the lowest energy that is looked at, so no onset is given. A clear window, in which it stays under 1 just above the plasmon, is looked for only where the plasmon lies under 5 eV.", "At 633 nm, depending on the polarisation, it reflects 68% across c and 71% along c, a contrast of 2 points by the unrounded values.", "The absorption of a small sphere of it in water has no strong, clear peak between 0.5 and 5 eV, but rises to 74 μm² per μm³ by 5 eV. The sphere's plasmon needs ε₁ near −3.5 and a small ε₂.", "From 0.67 eV to 0.91 eV, ε₁ is negative for one polarisation and positive for another. But to count as hyperbolic it has to be larger in size than ε₂ in both, and no such range is 0.05 eV wide. Within that stretch it comes nearest at 0.82 eV, where ε is 8.6 + 78i across c and −11 + 92i along c."]}, "run_times": {"this_property": ["r²SCAN single point with independent-particle optics (8 atoms, 576 k-points, 106 bands, k·p interpolation between the k-points): 73 s on 4 vCPUs (Intel Xeon)."]}}